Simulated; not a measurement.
{"formula": "Co2PdNb4Se12", "space_group": "C2/m", "property": "surface energy and work function", "of": {"face": "(4 0 -1)", "termination": "half a plane of Se, with Se (out of PdSe2) at 0.34 Å, Se at 1.37 Å, Co at 1.58 Å, Nb at 1.80 Å, Nb at 2.53 Å, Se at 2.76 Å, 2 Se at 3.23 Å, Se at 3.41 Å, PdSe (out of PdSe2) at 3.58 Å, Se at 3.80 Å, half a plane of Se at 3.97 Å and Se at 4.46 Å beneath it as cut"}, "method": {"name": "r²SCAN+rVV10 on a slab", "program": "dft", "known_error": "In our r²SCAN tests, work functions were 0.2 eV too low on average and up to 0.7 (37 faces of 16 crystals), and five elements' mean surface energies within 21% of measurement; compounds' are untested."}, "notes": ["The surface stress is rough: in our test on one face of a metal, it went from 0.8 to 1.9 N/m with the mesh and the thickness.", "Layers, chains or molecules can stay where the learned potential left them, with forces under the limit, so the outer atoms' moves are unsure.", "The cut isn't flat, but goes round some atoms.", "The cut breaks 1.6 Nb–Se (2.71 Å) bonds per nm², for the two new faces together.", "The slab is bare and stoichiometric. A learned potential (PET-OMat) chose its cut and starting positions, from which r²SCAN+rVV10 relaxed it. A reconstruction may have been missed, and no other thickness was tried."], "caution": "The crystal's structure or ground state is in some doubt; see the notes after the results.", "structure": {"cell": {"a": 13.027, "b": 3.409, "c": 19.236, "beta": 108.44}, "sites": [["Co", "4i", 0.2287, 0, 0.2828], ["Pd", "2a", 0, 0, 0], ["Nb", "4i", 0.2579, 0, 0.5947], ["Nb", "4i", 0.3784, 0, 0.8503], ["Se", "4i", 0.0369, 0, 0.8831], ["Se", "4i", 0.1284, 0, 0.453], ["Se", "4i", 0.1926, 0, 0.0733], ["Se", "4i", 0.1868, 0, 0.7648], ["Se", "4i", 0.378, 0, 0.3902], ["Se", "4i", 0.4019, 0, 0.7193]], "relaxed_in": "r²SCAN+rVV10", "starting_structure": "a calculated one from the Materials Project", "slab": {"atoms": 76, "thickness_A": 12.9, "surface_cell": {"a": 3.41, "b": 36.97, "gamma": 87.4}}}, "values": {"surface_energy_J_per_m2": 0.29, "work_function_eV": 5.45, "tensile_surface_stress_averaged_over_directions_N_per_m": 0.1, "outer_atoms_move_out_from_slab_middle_A": {"Se": -0.32}}, "ground_state": {"method": "r²SCAN+rVV10", "program": "dft", "energy_above_hull_meV_per_atom": 0, "magnetic_order": "none"}, "notes_on_the_results": {"notes": ["The remaining notes are on the crystal's structure and ground state.", "The ground state's bands, in r²SCAN+rVV10, touch or overlap only slightly, and that functional can close a real gap."]}, "run_times": {"this_property": ["The learned potential PET-OMat, first guess at the structure, which DFT may not use (19 atoms): 12 s on 4 vCPUs (AMD EPYC).", "The learned potential PET-OMat, screening and relaxations of candidate slabs, 4 runs: from 10 s (at most 128 atoms) to 4.8 min (at most 112 atoms, 15 faces) on 16 vCPUs (AMD EPYC), summing to 8.6 min.", "r²SCAN+rVV10 relaxation in a fixed cell, 3 runs (cell with vacuum): from 80 s (38 atoms, 22 k-points, 7 steps) to 4.4 min (76 atoms, 11 k-points, 7 steps) on 16 vCPUs (AMD EPYC), summing to 7.2 min.", "r²SCAN+rVV10 single point, 6 runs: from 58 s (38 atoms, 48 k-points, cell with vacuum) to 4.2 min (76 atoms, 32 k-points, cell with vacuum) on 16 vCPUs (AMD EPYC), summing to 11 min.", "r²SCAN+rVV10 single point with band energies (38 atoms, 48 k-points, bands at 16 k-points, cell with vacuum): 1.8 min on 16 vCPUs (AMD EPYC).", "Together these used 7.5 vCPU-hours.", "These runs were for 3 cuts of its faces together."]}}